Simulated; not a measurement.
{"formula": "NiAs2", "space_group": "Pnnm", "property": "surface energy and work function", "of": {"face": "(1 0 1)", "termination": "As, with Ni at 0.58 Å beneath it as cut"}, "method": {"name": "r²SCAN on a slab", "program": "dft", "known_error": "In our r²SCAN tests, work functions were 0.2 eV too low on average and up to 0.7 (37 faces of 16 crystals), and five elements' mean surface energies within 21% of measurement; compounds' are untested."}, "notes": ["The slab has no spin, so any moment that Ni would take up at the face is left out.", "The surface stress is rough: in our test on one face of a metal, it went from 0.8 to 1.9 N/m with the mesh and the thickness.", "The cut breaks 11.7 Ni–As (2.39 Å) bonds per nm², for the two new faces together.", "The slab is bare and stoichiometric. A learned potential (PET-OMat) chose its cut and starting positions, from which r²SCAN relaxed it. A reconstruction may have been missed, and no other thickness was tried."], "values": {"surface_energy_J_per_m2": 0.72, "work_function_eV": 5.09, "tensile_surface_stress_averaged_over_directions_N_per_m": 0.0, "outer_atoms_move_out_from_slab_middle_A": {"As": -0.18}}, "structure": {"cell": {"a": 4.756, "b": 5.771, "c": 3.554}, "sites": [["Ni", "2a", 0, 0, 0], ["As", "4g", 0.2045, 0.3703, 0]], "relaxed_in": "r²SCAN", "starting_structure": "a measured one from the Crystallography Open Database", "slab": {"atoms": 30, "thickness_A": 14.2, "surface_cell": {"a": 5.77, "b": 5.94, "gamma": 90.0}}}, "ground_state": {"method": "r²SCAN", "program": "dft", "energy_above_hull_meV_per_atom": 0, "magnetic_order": "none"}, "run_times": {"this_property": ["The learned potential PET-OMat, first guess at the structure, which DFT may not use (6 atoms): 12 s on 4 vCPUs (AMD EPYC).", "The learned potential PET-OMat, screening and relaxations of candidate slabs, 3 runs (at most 112 atoms): from 32 s (1 face) to 4.2 min (13 faces) on 16 vCPUs (AMD EPYC), summing to 5.5 min.", "r²SCAN relaxation in a fixed cell, 3 runs (cell with vacuum): from 32 s (18 atoms, 88 k-points, 5 steps) to 75 s (36 atoms, 42 k-points, 5 steps) on 16 vCPUs (AMD EPYC), summing to 2.5 min.", "r²SCAN single point, 6 runs: from 10 s (6 atoms, 2,304 k-points) to 68 s (36 atoms, 80 k-points, cell with vacuum) on 16 vCPUs (AMD EPYC), summing to 3.3 min.", "Together these used 3.0 vCPU-hours.", "These runs were for 3 cuts of its faces together."]}}